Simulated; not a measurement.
{"formula": "Cr2VO6", "space_group": "Pbcn", "property": "magnetic ground state among collinear orders", "method": {"name": "r²SCAN+U (U = 1 eV on Cr and 1 eV on V)", "program": "dft", "known_error": "On oxides and halides with a U in our tests, it told rightly whether a magnet has a net moment or is an antiferromagnet in 158 of 184, missed measured ordered moments by 0.3 μB on average, and gave an order to 10 of 11 that really have none. Its competing phases and elements may have used any of our builds. Put on one zero, their energies agreed within 0.13 meV per atom in nine of ten, but about one magnetic run in fifty ended in another state."}, "notes": ["The moments are spins alone, and a site's is that within a sphere whose radius is about 0.4 of its atom's shortest bond.", "A label such as Cr1 counts that element's sites, in the structure's order.", "The polarisation is averaged over about 0.1 eV."], "caution": "Some of these results are doubtful; see the notes after them.", "values": {"magnetic_order": "ferromagnetic", "kind_of_order_is_decided_in_this_method": true, "net_moment_μB_per_formula_unit": 5.0, "magnetisation_T": 0.68, "site_moments_μB": {"Cr1": 2.34, "Cr2": 1.96, "V": 0.31, "O1": -0.19, "O2": -0.06, "O3": -0.06}, "spin_polarisation_at_fermi_level_percent": 100, "whole_band_gap_of_the_insulating_spin_eV": 2.59, "list_of_orders": [{"order": "parallel spins", "energy_meV_per_magnetic_atom": 0}, {"order": "spins opposed in all of the Cr1–Cr1 pairs at 2.93 Å, none of the Cr1–Cr2 pairs at 3.50 Å and all at 5.43 Å", "energy_meV_per_magnetic_atom": 8.2}, {"order": "spins opposed in all of the Cr1–Cr1 pairs at 2.93 Å, all of the Cr1–Cr2 pairs at 3.50 Å and none at 5.43 Å", "energy_meV_per_magnetic_atom": 25}]}, "structure": {"cell": {"a": 4.372, "b": 16.333, "c": 4.812}, "sites": [["Cr", "4c", 0, 0.0512, 0.25], ["Cr", "4c", 0, 0.7186, 0.25], ["V", "4c", 0, 0.3887, 0.25], ["O", "8d", 0.2265, 0.2935, 0.0855], ["O", "8d", 0.2247, 0.3711, 0.5707], ["O", "8d", 0.2388, 0.0411, 0.5917]], "relaxed_in": "r²SCAN+U (U = 1 eV on Cr and 1 eV on V)", "starting_structure": "a calculated one from the Materials Project"}, "ground_state": {"method": "r²SCAN+U", "program": "dft", "energy_above_hull_meV_per_atom": 48}, "notes_on_the_results": {"notes": ["By their coarse meshes of k-points, the list's energies can be several meV off.", "Another structure of this formula, one from the Materials Project in space group P4_2/mnm, lies 9 meV per atom below the crystal.", "This is the lowest state found from 49 collinear starts. The list's distances and energies, per Cr, are from rougher runs with fewer k-points, on the structure relaxed from parallel spins. With the two compared states relaxed and with the full k-points, the best other state lies 6.2 meV per Cr higher. The list leaves out further states, from +28 up.", "The electrons with a U may settle in several states, and this is the lowest that a search found in this cell.", "It is a half-metal, with its gap in the minority spin.", "The crystal comes out as a metal with its U, which suits insulators: a U favours moments, and an order of charges or orbitals that would open a gap can be missed."]}}